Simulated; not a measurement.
{"formula": "SrCoIO6", "space_group": "P312", "property": "orbital make-up of the electronic states", "method": {"name": "r²SCAN, with Löwdin's projections of the states", "program": "our DFT code", "known_error": "In our tests on 61 crystals, our DFT code and VASP agreed within 0.05 eV on a centre and 1 point on a share nine times in ten, but another choice of orbitals often changes a share by 10 to 60% of itself, and typically moves a centre by 0.1 eV, or by 0.3 for an early metal's d and 0.7 for a metal's p."}, "notes": ["Our DFT code projects the states on free atoms' orbitals, made orthogonal by Löwdin's method, and our own script averages over energy, so counts and shares are approximate.", "A shell's centre is the mean energy of the middle 80% of its filled states, over all its element's atoms, and its marks are the means around their 10% and 90% points. Its count includes its share of the bonds, so a formally empty shell has one too.", "What a shell has below the lowest energy that is counted, as in the 2s bands of N, O and F, is left out, so its count can be short.", "Energies are from the valence-band top, and states are counted down to −12 eV. A shell may have gaps between its marks, so its centre is a mean and needn't be a level. Weight in a distant band can pull a mark far out, and the centre too.", "The shares of the highest filled and the lowest empty state are means over any states that are degenerate with them. Those within 0.3 eV can differ, since a flatter band nearby can outweigh that state.", "The rest of the states lies in shells that aren't named, such as most elements' outer s, or in no orbital, as between the atoms. Most metals' empty p shells aren't projected on, so their neighbours' counts and shares take in part of that weight.", "The empty d shell of Sr is projected on for the shares, and not for the counts.", "The d shell of Sr is wide enough to take in part of the neighbours' states, so its weight in the filled states can be too high.", "These states are calculated without spin–orbit coupling, which would split I 5p.", "The remaining notes are on the crystal's structure and ground state.", "The gap in r²SCAN is typically 20 to 30% too narrow, by our tests."], "values": {"filled_shells": {"Co 3d": {"electrons_per_atom": 7.2, "centre_eV": -1.44, "lower_mark_eV": -4.7, "upper_mark_eV": -0.1}, "I 5p": {"electrons_per_atom": 1.4, "centre_eV": -7.13, "lower_mark_eV": -7.4, "upper_mark_eV": -5.2}, "O 2p": {"electrons_per_atom": 5.0, "centre_eV": -3.52, "lower_mark_eV": -6.7, "upper_mark_eV": -1.5}}, "shares_within_0.3_eV_of_the_valence_band_top_percent": {"Co 3d": 69, "O 2p": 28, "I 5p": 1, "Sr 4d": 1, "the rest": 1}, "shares_within_0.3_eV_of_the_conduction_band_bottom_percent": {"Co 3d": 62, "O 2p": 26, "I 5p": 3, "Sr 4d": 2, "the rest": 8}, "shares_of_the_highest_filled_state_percent": {"Co 3d": 66, "O 2p": 32, "the rest": 1}, "shares_of_the_lowest_empty_state_percent": {"Co 3d": 62, "O 2p": 22, "I 5p": 3, "Sr 4d": 3, "the rest": 10}}, "structure": {"cell": {"a": 5.014, "c": 5.453}, "sites": [["Sr", "1a", 0, 0, 0], ["Co", "1d", "1/3", "2/3", 0.5], ["I", "1f", "2/3", "1/3", 0.5], ["O", "6l", 0.376, 0.0017, 0.6944]], "relaxed_in": "r²SCAN", "starting_structure": "a calculated one, made by putting other elements into a structure from the Materials Project or the Crystallography Open Database and relaxing it with the learned potential PET-OMat"}, "ground_state": {"method": "r²SCAN", "program": "our DFT code", "energy_above_hull_meV_per_atom": 0, "magnetic_order": "none"}, "run_times": {"this_property": ["Our DFT code, r²SCAN single point with density of states, 2 runs (9 atoms, 180 k-points, 1,690-point k-mesh for the density of states): 10 to 12 s each on 16 vCPUs (AMD EPYC).", "Of these, the runs added for the analysis of the shells (methods run: r²SCAN) used 3.2 vCPU-minutes.", "Of these, the runs added for the analysis of the band edges (methods run: r²SCAN) used 2.7 vCPU-minutes.", "A calculation may also rest on runs that weren't added for it."]}}